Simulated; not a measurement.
{"formula": "La2Y6Sc", "space_group": "P-6m2", "property": "a calculation that gave no result", "of": {"calculation": "magnetocrystalline anisotropy", "settings": {"functional": "r2SCAN", "self-consistent": false}}, "method": {"name": "magnetocrystalline anisotropy, for the crystal as relaxed in r²SCAN", "program": "dft"}, "notes": ["The remaining notes are on the crystal's structure and ground state.", "r²SCAN can give a metal moments that are too large, or that the real one lacks, and can choose the wrong order."], "caution": "The crystal's structure or ground state is in some doubt; see the notes after the results.", "structure": {"cell": {"a": 3.626, "c": 26.763}, "sites": [["La", "2g", 0, 0, 0.3264], ["Y", "2g", 0, 0, 0.1011], ["Y", "2h", "1/3", "2/3", 0.2087], ["Y", "2h", "1/3", "2/3", 0.4366], ["Sc", "1c", "1/3", "2/3", 0]], "relaxed_in": "r²SCAN", "starting_structure": "a calculated one from the Alexandria database"}, "ground_state": {"method": "r²SCAN", "program": "dft", "energy_above_hull_meV_per_atom": 86, "magnetic_order": "ferrimagnetic", "kind_of_order_is_decided_in_this_method": false}, "notes_on_the_results": {"notes": ["The anisotropy is not settled, since the spins' response to spin–orbit coupling could not be solved.", "The remaining notes are on the crystal's structure and ground state.", "The magnetic order is undecided, since the lowest states are too close to rank with confidence."]}, "run_times": {"this_calculation": ["r²SCAN single point with force-theorem magnetic anisotropy, stopped by an error (9 atoms, 200 k-points, spin-polarised): 4.9 min on 16 vCPUs (AMD EPYC)."]}}